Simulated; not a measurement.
{"formula": "Sr2Pd4AgGe3", "space_group": "P-4m2", "property": "Bader charges", "method": {"name": "r²SCAN, with Bader's analysis of the density", "program": "our DFT code", "known_error": "In our tests on over 100 crystals, our DFT code's and VASP's mean charges of an element differed by 0.01 e in the median, and by about 0.3 e at most, in perchlorates, where our DFT code's match a calculation with all the electrons."}, "notes": ["Sites are numbered by element in the order of the structure's list, and are given only where an element's atoms differ by 0.05 e or more.", "A Bader charge is not an oxidation state: in a salt it's usually smaller, and in an alloy it also counts how the atoms share the space.", "Our own script averages the atoms' charges, and gives any maximum of the density on a bond between two like atoms of a non-metal or metalloid to those atoms.", "Electrons between the atoms, as in an electride, count as an atom's unless the density has a maximum there."], "structure": {"cell": {"a": 4.419, "c": 10.317}, "sites": [["Sr", "2g", 0, 0.5, 0.2521], ["Pd", "1a", 0, 0, 0], ["Pd", "1b", 0.5, 0.5, 0], ["Pd", "2g", 0, 0.5, 0.6429], ["Ag", "1c", 0.5, 0.5, 0.5], ["Ge", "1d", 0, 0, 0.5], ["Ge", "2g", 0, 0.5, 0.8815]], "relaxed_in": "r²SCAN", "starting_structure": "a calculated one from the Alexandria database"}, "values": {"mean_charges_e": {"Sr": 1.43, "Pd": -0.65, "Ag": -0.16, "Ge": -0.04}, "charges_of_unlike_sites_e": {"Pd1": -0.58, "Pd2": -0.59, "Pd3": -0.71, "Ge1": -0.16, "Ge2": 0.02}, "mean_basin_volumes_Å3": {"Sr": 18.3, "Pd": 21.7, "Ag": 19.9, "Ge": 19.3}}, "ground_state": {"method": "r²SCAN", "program": "our DFT code", "energy_above_hull_meV_per_atom": 24, "magnetic_order": "none"}, "run_times": {"this_property": ["Our DFT code, r²SCAN single point with Bader charges (10 atoms, 432 k-points): 48 s on 4 vCPUs (AMD EPYC)."]}}